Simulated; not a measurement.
{"material": "amorphous Mg₀.₈Ta₀.₂O₁.₃ on SiGe₃", "family": "amorphous insulators on silicon, germanium and other cubic channels", "design": {"channel": "SiGe3", "host": "Mg", "guest": "Ta", "share": 0.2, "nitrogen": 0}, "what": "one cell of amorphous Mg₀.₈Ta₀.₂O₁.₃", "formula": "Mg40Ta10O65", "method": "Quenched from the melt with the learned potential PET-MAD, which also gave the vibrations, and relaxed with its cell in r²SCAN (our DFT code). The gap with vibrations is from one snapshot, so its difference from the gap at rest is noisy. A gap is at Γ. It passes over one filled level for every 20 anions, and up to as many empty ones that are spread over fewer than ten atoms. The optical permittivity is from r²SCAN in VASP.", "check_against_measurements": {"summary": "This method failed its check, against internal photoemission from one group on 12 channels and photoemission from seven groups on silicon. Between channels, a change in the insulator's conduction edge over the channel's valence edge was 0.68 eV off (root mean square), where 0.5 was allowed and predicting no change gives 0.70. A change of insulator was 0.69 eV off for electrons, against 0.64, and 0.87 for holes, against 0.92. Without silica, both were about twice as far off as predicting no change. Against internal photoemission, the conduction edges of insulators other than silica lay 0.5 eV too low on silicon, on average, and 0.5 eV too high on germanium. Barriers for holes were 0.7 eV too high on average, and Al₂O₃'s and HfO₂'s on silicon 0.9 to 2.3 eV too high. Nine of the alloy channels weren't compared, SiGe among them. The channel's gap, which the barrier for electrons subtracts, is unchecked, as are the density, the permittivity and the bonds.", "properties": {}}, "caveats": ["By our own rule, a cell is partly crystallised if its cations' strongest Bragg peak is over half a perfect crystal's. Glassy ones have 0.15 to 0.4 of it, and some lie between.", "The hybrid's gaps of these glasses can miss those of real films by about 2 eV either way. Silica's is 9.9 eV against a measured 8.9 (Afanas'ev and Stesmans, 2000)."], "quench_ps": 13.8, "partly_crystallised": false, "density_g_cm3": 4.482, "optical_permittivity_zz": 3.118, "gap_ev": {"r2scan": 4.001, "hse06": 5.022, "dielectric_dependent_pbe0": 6.435, "dielectric_dependent_pbe0_with_vibrations": 6.058}, "cations": {"Mg": {"anions_around": 4.725, "median_bond_angstrom": 2.046}, "Ta": {"anions_around": 5.3, "median_bond_angstrom": 1.941}}, "largest_force_left_ev_angstrom": 0.033, "structure_from_learned_potential": {"lattice_angstrom": [[11.198, 0.0, 0.0], [0.0, 11.198, 0.0], [0.0, 0.0, 11.198]], "sites_fractional": [["Mg", 0.8508, 0.0281, 0.1836], ["O", 0.5054, 0.8393, 0.9714], ["O", 0.0049, 0.7942, 0.9433], ["O", 0.1201, 0.7073, 0.7507], ["O", 0.4062, 0.4918, 0.3489], ["O", 0.5765, 0.052, 0.3238], ["Mg", 0.0133, 0.7355, 0.6031], ["Mg", 0.6866, 0.9072, 0.3749], ["O", 0.0311, 0.3749, 0.0743], ["Mg", 0.4818, 0.2616, 0.0737], ["O", 0.6383, 0.9309, 0.5428], ["O", 0.0652, 0.4331, 0.6666], ["Mg", 0.9217, 0.5065, 0.0772], ["Mg", 0.2635, 0.7764, 0.4605], ["Ta", 0.5464, 0.2091, 0.3545], ["O", 0.7733, 0.4219, 0.0335], ["O", 0.1923, 0.2509, 0.8632], ["Mg", 0.0681, 0.3691, 0.8917], ["Ta", 0.8167, 0.9957, 0.9184], ["O", 0.374, 0.7922, 0.6969], ["Mg", 0.9756, 0.2108, 0.0693], ["Mg", 0.8418, 0.4539, 0.8386], ["O", 0.0187, 0.9547, 0.1864], ["O", 0.7677, 0.1817, 0.5618], ["Mg", 0.2646, 0.1604, 0.9946], ["Mg", 0.4089, 0.4735, 0.1631], ["O", 0.9362, 0.1934, 0.2514], ["O", 0.9245, 0.9025, 0.6239], ["O", 0.1481, 0.1688, 0.1225], ["O", 0.6896, 0.5302, 0.8252], ["O", 0.1783, 0.5085, 0.8817], ["O", 0.5633, 0.4112, 0.1303], ["Ta", 0.8072, 0.6294, 0.363], ["O", 0.6669, 0.5906, 0.2857], ["Mg", 0.6975, 0.3464, 0.5288], ["Mg", 0.2373, 0.8476, 0.7987], ["O", 0.2553, 0.6058, 0.5483], ["O", 0.4037, 0.6447, 0.1628], ["O", 0.771, 0.5091, 0.4889], ["Mg", 0.6556, 0.0744, 0.6402], ["Mg", 0.8749, 0.716, 0.8448], ["O", 0.5551, 0.4543, 0.597], ["Mg", 0.5805, 0.8385, 0.8176], ["O", 0.1051, 0.628, 0.1088], ["O", 0.4239, 0.2494, 0.7444], ["O", 0.8869, 0.4933, 0.2535], ["Mg", 0.7611, 0.8165, 0.6239], ["Mg", 0.87, 0.1519, 0.4152], ["O", 0.6847, 0.3045, 0.3425], ["O", 0.3552, 0.4812, 0.7149], ["Mg", 0.2562, 0.7329, 0.1689], ["Mg", 0.7129, 0.4304, 0.213], ["Mg", 0.9685, 0.8699, 0.3314], ["Mg", 0.4308, 0.6831, 0.9958], ["O", 0.587, 0.2973, 0.9267], ["Mg", 0.5174, 0.142, 0.8506], ["O", 0.636, 0.6408, 0.0351], ["O", 0.1452, 0.4267, 0.3027], ["Mg", 0.323, 0.4014, 0.8863], ["Mg", 0.4396, 0.9346, 0.2922], ["Mg", 0.0825, 0.935, 0.0248], ["O", 0.2698, 0.3538, 0.52], ["Mg", 0.979, 0.3542, 0.2935], ["O", 0.5767, 0.8268, 0.2617], ["O", 0.222, 0.9884, 0.9257], ["O", 0.8141, 0.3941, 0.6711], ["O", 0.3271, 0.3528, 0.0589], ["O", 0.9483, 0.5688, 0.9142], ["O", 0.7638, 0.8585, 0.8168], ["O", 0.9172, 0.7201, 0.2677], ["O", 0.7712, 0.7609, 0.456], ["O", 0.5976, 0.7289, 0.6712], ["O", 0.0239, 0.1492, 0.664], ["O", 0.4282, 0.2424, 0.2502], ["O", 0.8157, 0.1299, 0.0435], ["Ta", 0.1107, 0.6586, 0.9407], ["Mg", 0.4368, 0.6268, 0.6322], ["O", 0.2601, 0.7444, 0.961], ["Ta", 0.4792, 0.8695, 0.5838], ["Mg", 0.509, 0.6689, 0.3081], ["Mg", 0.7531, 0.2596, 0.9522], ["O", 0.3771, 0.9352, 0.4681], ["O", 0.9896, 0.6022, 0.4662], ["Ta", 0.9308, 0.4783, 0.5733], ["Ta", 0.6107, 0.489, 0.9712], ["O", 0.3109, 0.8992, 0.1828], ["O", 0.9618, 0.3424, 0.4712], ["O", 0.7295, 0.1079, 0.8146], ["O", 0.7699, 0.911, 0.0576], ["O", 0.4328, 0.1096, 0.0005], ["O", 0.1765, 0.9714, 0.6836], ["O", 0.0964, 0.8518, 0.4728], ["O", 0.8685, 0.6434, 0.6735], ["Mg", 0.3714, 0.9438, 0.0216], ["Mg", 0.1922, 0.551, 0.7079], ["O", 0.9083, 0.294, 0.8674], ["O", 0.978, 0.0308, 0.904], ["Ta", 0.0564, 0.9939, 0.575], ["O", 0.5202, 0.9882, 0.7259], ["Mg", 0.1825, 0.3389, 0.1449], ["O", 0.5105, 0.232, 0.5176], ["Mg", 0.0913, 0.0918, 0.2631], ["Mg", 0.1047, 0.2722, 0.5591], ["Mg", 0.1243, 0.0974, 0.8103], ["Mg", 0.8656, 0.2196, 0.7111], ["O", 0.0736, 0.1067, 0.4426], ["O", 0.4492, 0.5223, 0.9319], ["O", 0.4548, 0.7243, 0.4778], ["O", 0.8371, 0.9883, 0.3528], ["Mg", 0.6894, 0.5696, 0.6565], ["Ta", 0.2576, 0.5061, 0.4094], ["O", 0.2125, 0.6589, 0.331], ["Mg", 0.6314, 0.8058, 0.0969], ["Mg", 0.05, 0.6057, 0.2761], ["Ta", 0.4181, 0.3532, 0.6215]]}, "structure_after_r2scan": {"lattice_angstrom": [[11.285, -0.213, -0.117], [-0.213, 11.224, -0.15], [-0.117, -0.15, 11.185]], "sites_fractional": [["Mg", 0.8529, 0.0274, 0.1868], ["O", 0.5059, 0.8408, 0.9765], ["O", 0.0089, 0.8001, 0.941], ["O", 0.1176, 0.7043, 0.7498], ["O", 0.4052, 0.4951, 0.3388], ["O", 0.573, 0.0439, 0.347], ["Mg", 0.9973, 0.7364, 0.6152], ["Mg", 0.6882, 0.9046, 0.3842], ["O", 0.0284, 0.3686, 0.0802], ["Mg", 0.487, 0.2628, 0.0667], ["O", 0.6415, 0.9239, 0.5521], ["O", 0.0688, 0.4293, 0.6466], ["Mg", 0.9241, 0.5041, 0.0762], ["Mg", 0.2509, 0.7765, 0.473], ["Ta", 0.5561, 0.2044, 0.3492], ["O", 0.7715, 0.4231, 0.0327], ["O", 0.1911, 0.2513, 0.8707], ["Mg", 0.0673, 0.3636, 0.8982], ["Ta", 0.8219, 0.0035, 0.9241], ["O", 0.3667, 0.792, 0.6926], ["Mg", 0.9807, 0.1977, 0.0647], ["Mg", 0.8453, 0.4573, 0.8288], ["O", 0.018, 0.9548, 0.1901], ["O", 0.7544, 0.1852, 0.5603], ["Mg", 0.2666, 0.1616, 0.0004], ["Mg", 0.4151, 0.479, 0.1532], ["O", 0.939, 0.1849, 0.2466], ["O", 0.9228, 0.9095, 0.6256], ["O", 0.1513, 0.1679, 0.1268], ["O", 0.6882, 0.5147, 0.8188], ["O", 0.1694, 0.5085, 0.8802], ["O", 0.5658, 0.4157, 0.1251], ["Ta", 0.8075, 0.628, 0.3679], ["O", 0.6688, 0.5863, 0.2846], ["Mg", 0.6824, 0.3491, 0.546], ["Mg", 0.235, 0.8488, 0.7971], ["O", 0.2623, 0.6037, 0.5488], ["O", 0.4057, 0.6485, 0.1598], ["O", 0.7697, 0.5012, 0.4871], ["Mg", 0.6639, 0.0676, 0.6494], ["Mg", 0.8611, 0.7223, 0.8613], ["O", 0.5485, 0.4678, 0.606], ["Mg", 0.5809, 0.8479, 0.8251], ["O", 0.102, 0.6312, 0.1076], ["O", 0.4132, 0.2404, 0.7244], ["O", 0.8895, 0.4922, 0.2544], ["Mg", 0.7624, 0.818, 0.6346], ["Mg", 0.8432, 0.1671, 0.4028], ["O", 0.7037, 0.2831, 0.3234], ["O", 0.3483, 0.4776, 0.719], ["Mg", 0.259, 0.7316, 0.1702], ["Mg", 0.7162, 0.4258, 0.2099], ["Mg", 0.9665, 0.8737, 0.3329], ["Mg", 0.4257, 0.6853, 0.9921], ["O", 0.5854, 0.2936, 0.9181], ["Mg", 0.499, 0.1429, 0.8401], ["O", 0.6517, 0.647, 0.0249], ["O", 0.1426, 0.4283, 0.3021], ["Mg", 0.3152, 0.4054, 0.8886], ["Mg", 0.4405, 0.926, 0.2964], ["Mg", 0.0889, 0.939, 0.0329], ["O", 0.2708, 0.3559, 0.51], ["Mg", 0.9785, 0.3504, 0.2734], ["O", 0.58, 0.8246, 0.2636], ["O", 0.2215, 0.9882, 0.9269], ["O", 0.8246, 0.391, 0.6645], ["O", 0.328, 0.3511, 0.0598], ["O", 0.9427, 0.5749, 0.9174], ["O", 0.7616, 0.8661, 0.8235], ["O", 0.9173, 0.7187, 0.2752], ["O", 0.7685, 0.7571, 0.4619], ["O", 0.5907, 0.7313, 0.6857], ["O", 0.0242, 0.1509, 0.6626], ["O", 0.4452, 0.2272, 0.2365], ["O", 0.8071, 0.1347, 0.0446], ["Ta", 0.1059, 0.6622, 0.9378], ["Mg", 0.4386, 0.6241, 0.6381], ["O", 0.2598, 0.7443, 0.9588], ["Ta", 0.4804, 0.8618, 0.5853], ["Mg", 0.5142, 0.6665, 0.3099], ["Mg", 0.7521, 0.2613, 0.9455], ["O", 0.375, 0.9198, 0.469], ["O", 0.9831, 0.6019, 0.4749], ["Ta", 0.933, 0.4574, 0.5526], ["Ta", 0.6153, 0.492, 0.9682], ["O", 0.3133, 0.899, 0.18], ["O", 0.9587, 0.3242, 0.4534], ["O", 0.7491, 0.109, 0.8092], ["O", 0.774, 0.9133, 0.0592], ["O", 0.43, 0.1106, 0.9938], ["O", 0.1742, 0.9725, 0.6867], ["O", 0.0888, 0.8494, 0.4756], ["O", 0.8497, 0.6667, 0.6882], ["Mg", 0.3724, 0.9447, 0.0219], ["Mg", 0.1897, 0.5508, 0.7048], ["O", 0.907, 0.3008, 0.8643], ["O", 0.9848, 0.0461, 0.9254], ["Ta", 0.0577, 0.9957, 0.5741], ["O", 0.5233, 0.991, 0.7315], ["Mg", 0.1846, 0.3394, 0.146], ["O", 0.5153, 0.2633, 0.5019], ["Mg", 0.0932, 0.095, 0.2685], ["Mg", 0.109, 0.2635, 0.5463], ["Mg", 0.1248, 0.0959, 0.8132], ["Mg", 0.8687, 0.2177, 0.7082], ["O", 0.0985, 0.1048, 0.4462], ["O", 0.4512, 0.5218, 0.9366], ["O", 0.4704, 0.7176, 0.4822], ["O", 0.8366, 0.9909, 0.3566], ["Mg", 0.6882, 0.5828, 0.6606], ["Ta", 0.2613, 0.5091, 0.4044], ["O", 0.2141, 0.6615, 0.3328], ["Mg", 0.6341, 0.8074, 0.0988], ["Mg", 0.0492, 0.609, 0.2772], ["Ta", 0.4122, 0.3575, 0.6178]]}, "run_times": ["r²SCAN and HSE06 on the channel's crystal in our DFT code (8 atoms): 227 s on 16 vCPUs (AMD EPYC).", "melt, quench and vibrations of the glass with PET-MAD, 6 runs (115 atoms): 1,229 to 3,295 s each on 4 vCPUs (AMD EPYC, Intel Xeon).", "r²SCAN relaxation of the glass in our DFT code, 6 runs (115 atoms): 214 to 335 s each on 16 vCPUs (AMD EPYC, Intel Xeon).", "levels of the glass in our DFT code, once with HSE06 and twice with dielectric-dependent PBE0, 6 runs (115 atoms): 270 to 458 s each on 16 vCPUs (AMD EPYC, Intel Xeon).", "melt and quench of the insulator on the channel with PET-MAD, 10 runs (242 atoms): 1,206 to 2,637 s each on 16 vCPUs (AMD EPYC).", "r²SCAN relaxation of the stack in our DFT code, 10 runs (242 atoms): 223 to 637 s each on 16 vCPUs (AMD EPYC, Intel Xeon)."]}